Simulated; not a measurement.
{"formula": "Ca2Ge3O8", "space_group": "C2/m", "property": "point defect", "of": {"defect": "interstitial O"}, "method": {"name": "r²SCAN supercell at one k-point, searched from several starting structures in PBEsol, relaxed in VASP, given its energies by single points in our DFT code, corrected for its size, and set against HSE06's band edges", "program": "VASP 6.6.1 for the supercells' structures, with our DFT code for their energies, our DFT code for the band edges and the permittivity, and pydefect 0.10.1 for the correction", "known_error": "This sort of defect wasn't checked systematically, but donors' levels deeper than 0.1 eV were 0.4 eV from measured ones on average, and anion vacancies' 0.6 eV; formation energies were 0.5 eV off for Schottky and Frenkel pairs, nearly all in halides, and a like calculation of neutral oxygen vacancies was 0.8 eV off. All those tests but the oxygen vacancies' had VASP's energies for the supercells, and not our DFT code's. The cells weren't relaxed again in our DFT code, which would usually change the energies only slightly. A capture's relaxation and emission peak are more sensitive to that."}, "notes": ["Charges from +2 to −2 were calculated, in a supercell of 78 atoms whose images lie 9.8 Å apart. There, at one mean-value k-point, away from Γ, VASP relaxed 16 defect structures with PBEsol, and then, with r²SCAN, the best at each charge that the defect held. A relaxation stops, often at its first step in the second functional, once it is predicted to gain under 4 meV more in the first or 8 meV in the second, and that gain is counted. One that runs out of steps may have up to 50 meV left. The size correction (after Kumagai and Oba) uses a static permittivity of 8.2 to 12.4 by axis.", "The remaining notes are on the crystal's structure and ground state.", "The gap in r²SCAN is typically 20 to 30% too narrow, by our tests."], "caution": "Some of these results are doubtful; see the notes after them.", "values": {"host_band_gap_eV": 5.06, "stable_charges": [2, 1, 0, -2], "transition_levels": [{"charges": "+2/+1", "above_valence_band_eV": 0.77, "below_conduction_band_eV": 4.29}, {"charges": "+1/0", "above_valence_band_eV": 1.48, "below_conduction_band_eV": 3.58}, {"charges": "0/-2", "above_valence_band_eV": 3.46, "below_conduction_band_eV": 1.59}], "formation_energy_with_fermi_level_at_valence_band_top_eV": {"+2": 0.33, "+1": 1.1, "0": 2.58, "-1": 6.38, "-2": 9.51}, "formation_energy_with_fermi_level_in_mid_gap_eV": 2.58, "growth_for_these_energies": {"favours_the_defect": "most", "chemical_potentials_from_elements_at_0_K_eV": {"O": -1.1}, "in_equilibrium_with": ["the phases into which the crystal would decompose, in its place", "O₂ gas at 1000 K and 1 bar"]}, "opposite_growth": {"chemical_potentials_from_elements_at_0_K_eV": {"O": -2.8}, "in_equilibrium_with": ["the phases into which the crystal would decompose, in its place", "elemental Ge", "solid CaGe₂O₅ from the Materials Project", "solid CaGeO₃ from the Materials Project"], "adds_to_formation_energy_eV": 1.7}, "unpaired_electrons": {"+2": 0, "+1": 1, "0": 0, "-2": 0}, "capture_of_a_carrier": {"charge_before": -2, "captures": "hole", "zero_phonon_line_eV": 3.13, "relaxation_energy_eV": null, "mean_phonon_energy_meV": null, "huang_rhys_factor": null, "classical_barrier_to_nonradiative_capture_eV": null, "emission_peak_if_radiative_eV": null, "emission_width_at_300_K_eV": null}}, "structure": {"cell": {"a": 11.143, "b": 5.88, "c": 4.92, "beta": 110.17}, "sites": [["Ca", "4i", 0.2771, 0, 0.8354], ["Ge", "2a", 0, 0, 0], ["Ge", "4h", 0, 0.2642, 0.5], ["O", "4i", 0.0972, 0, 0.4031], ["O", "4i", 0.3948, 0, 0.5387], ["O", "8j", 0.0983, 0.2205, 0.8899]], "relaxed_in": "r²SCAN", "starting_structure": "a calculated one from the Open Quantum Materials Database"}, "ground_state": {"method": "r²SCAN", "program": "our DFT code", "energy_above_hull_meV_per_atom": 18, "magnetic_order": "none"}, "notes_on_the_results": {"notes": ["Aligned by the mean electrostatic potential, HSE06's valence-band top lies 0.85 eV below r²SCAN's, and its conduction-band bottom 0.35 eV above r²SCAN's, whose gap is 3.87 eV with the supercell's settings. Unless it is said below, a deep level stays put while those edges move, so its depth changes by that edge's shift.", "The formation energies and levels are from single points in our DFT code with r²SCAN, at the same k-point, on the structures that VASP relaxed: the perfect cell's and the defect's at charges of +2, +1, 0, −1 and −2. The elements' energies are our DFT code's too, as the chemical potentials are. The structures, the spins, the orbitals that decide which states count and the relaxation that follows a capture are VASP's. So are r²SCAN's own gap and band edges above, and the energy by which the perfect crystal traps a carrier, which therefore compares only roughly with the energies here.", "The level (0/−2) takes more than one electron at once (negative U), and there the charge −1 lies 0.33 eV higher.", "At a charge of −2, it has 1 Ge at 1.83 Å and 3 Ca at 2.25 to 2.47 Å, and one O atom has moved 1.0 Å away from it. At a charge of 0, it has 1 O at 1.48 Å. At a charge of +1, with one unpaired electron and 53% of the atoms' spin on one O, it has 1 O at 1.38 Å. At a charge of +2, it has 2 O at 1.48 Å.", "These energies put the crystal 18 meV per atom above its competing phases of other formulas, which is within the functional's error, so it is taken as level with them, which narrows the chemical potentials' range or fixes them. From its element at 0 K, whatever else that would form, it costs 1.10 eV less.", "At a charge of −2 the defect can capture a hole from the valence-band top, which frees 3.13 eV. The energy that the atoms then give to phonons is uncertain, since before they move the captured carrier may lie partly in a band, so it isn't given, and nor is what follows from it. Any error in HSE06's gap passes into these energies. This capture is at the level (−1/−2), 3.13 eV above the valence-band top and 1.93 eV below the conduction-band bottom. That isn't among the levels above, since the state at a charge of −1 misses being stable by 0.33 eV where it comes nearest. In that state, with one unpaired electron and 88% of the atoms' spin on two O, it has 1 Ge at 1.88 Å, 1 O at 2.02 Å and 3 Ca at 2.39 to 2.53 Å, and one O atom has moved 0.7 Å away from it. The hole is taken from its band's edge, though by this method it first traps itself in this crystal, by 0.81 eV, which would lower the zero-phonon line by as much.", "O₂ is taken as no richer than at 1000 K and 1 bar, and all else is at 0 K. With the Fermi level less than 0.30 eV below the conduction-band bottom its energy is below zero, so it would form until it had pushed the Fermi level back.", "The level (+2/+1) lies inside r²SCAN's own valence band, and would leave the gap if it moved with that edge to HSE06's. By this method, the last hole at a charge of +2 is bound hardly more deeply, if at all, than one that traps itself in the perfect crystal, which gains 0.81 eV with its self-interaction avoided. So it may belong or pass to the host, and that charge may not be stable. Each charge's spin was chosen at a k-point that splits degenerate levels, and in PBEsol unless another came close there, so a higher one may be the true one. Only its likeliest places were calculated, so a lower one may have been missed. Only the nearest neighbours are listed, so longer bonds may be left out. HSE06 often makes so wide a gap too narrow, by a few tenths of an eV or, in the widest, by over 2 eV, so levels may lie further from one edge or both than is given, and one just inside the true gap may be missed. The edges' error also passes into the formation energies of charged states, and of those with a shallow or localised carrier."]}, "run_times": {"this_property": ["Our DFT code, r²SCAN single point, 7 runs: from 5 s (13 atoms, 60 k-points) to 86 s (79 atoms, 1 k-point, spin-polarised, charged cell) on 4 vCPUs (Intel Xeon), summing to 6.0 min.", "Our DFT code, HSE06 single point with band energies (13 atoms, 32 k-points, bands at 4 k-points): 42 s on 16 vCPUs (AMD EPYC).", "Our DFT code, r²SCAN single point with band energies (13 atoms, 135 k-points, bands at 4 k-points): 11 s on 4 vCPUs (AMD EPYC).", "Our DFT code, r²SCAN DFPT Γ-point phonons, permittivity and Born charges with their ground state (13 atoms, 60 k-points, further k-points of its own for the field's response): 46 s on 4 vCPUs (Intel Xeon 6975P-C).", "pydefect, finite-size charge corrections, 17 runs: 2 to 3 s each on 4 vCPUs (AMD EPYC), summing to 46 s.", "Its runs, timed or not, include those on the perfect crystal, and any on an element, but not those behind its hull of competing phases."]}}